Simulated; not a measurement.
{"formula": "HfIrPdGa", "space_group": "I-4m2", "property": "Bader charges", "method": {"name": "r²SCAN, with Bader's analysis of the density", "program": "our DFT code", "known_error": "In our tests on over 100 crystals, our DFT code's and VASP's mean charges of an element differed by 0.01 e in the median, and by about 0.3 e at most, in perchlorates, where our DFT code's match a calculation with all the electrons."}, "notes": ["A Bader charge is not an oxidation state: in a salt it's usually smaller, and in an alloy it also counts how the atoms share the space.", "Our own script averages the atoms' charges, and gives any maximum of the density on a bond between two like atoms of a non-metal or metalloid to those atoms.", "Electrons between the atoms, as in an electride, count as an atom's unless the density has a maximum there.", "The values leave out spin–orbit coupling."], "structure": {"cell": {"a": 4.096, "c": 7.508}, "sites": [["Hf", "2a", 0, 0, 0], ["Ir", "2c", 0, 0.5, 0.25], ["Pd", "2d", 0, 0.5, 0.75], ["Ga", "2b", 0, 0, 0.5]], "relaxed_in": "r²SCAN", "starting_structure": "a calculated one from the Alexandria database"}, "values": {"mean_charges_e": {"Hf": 1.77, "Ir": -1.39, "Pd": -0.66, "Ga": 0.28}, "mean_basin_volumes_Å3": {"Hf": 12.1, "Ir": 20.9, "Pd": 16.9, "Ga": 13.0}}, "ground_state": {"method": "r²SCAN", "program": "our DFT code", "energy_above_hull_meV_per_atom": 55, "magnetic_order": "none"}, "run_times": {"this_property": ["Our DFT code, r²SCAN single point with Bader charges (4 atoms, 3,456 k-points): 20 s on 4 vCPUs (AMD EPYC)."]}}